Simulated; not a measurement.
{"formula": "Tl2MoF5", "space_group": "C2/c", "property": "orbital make-up of the electronic states", "method": {"name": "r²SCAN+U (U = 2.7 eV on Mo), with Löwdin's projections of the states", "program": "our DFT code", "known_error": "In our tests on eleven compounds of Cr to Ni, VASP's U, which acts on other orbitals than our DFT code's, gave the d states 1 to 9 points more of the valence edge, in one made the lowest empty state another band's, and moved the d states' centre up by up to 0.4 eV and the anion's p down by up to 0.6 in the five where those were compared, while another choice of orbitals often changes a share by 10 to 60% of itself."}, "notes": ["Our DFT code projects the states on free atoms' orbitals, made orthogonal by Löwdin's method, and our own script averages over energy, so counts and shares are approximate.", "A shell's centre is the mean energy of the middle 80% of its filled states, over all its element's atoms, and its marks are the means around their 10% and 90% points. Its count includes its share of the bonds, so a formally empty shell has one too.", "What a shell has below the lowest energy that is counted, as in the 2s bands of N, O and F, is left out, so its count can be short.", "Energies are from the valence-band top, and states are counted down to −12 eV, or −17 for Tl 6s. A shell may have gaps between its marks, so its centre is a mean and needn't be a level. Weight in a distant band can pull a mark far out, and the centre too.", "The U lowers the filled states of the shell that it acts on and raises the empty ones, so these figures depend on its size.", "The shares of the highest filled and the lowest empty state are means over any states that are degenerate with them. Those within 0.3 eV can differ, since a flatter band nearby can outweigh that state.", "The rest of the states lies in shells that aren't named, such as most elements' outer s, or in no orbital, as between the atoms. Most metals' empty p shells aren't projected on, so their neighbours' counts and shares take in part of that weight.", "These states are calculated without spin–orbit coupling, which would split Tl 6p.", "The remaining notes are on the crystal's structure and ground state.", "The gap in r²SCAN+U may be too narrow, but a U on Mo or W can also open a gap in a crystal that is really a metal.", "r²SCAN+U can choose the wrong magnetic order, or give one to a crystal that really has none."], "values": {"filled_shells": {"Tl 6s": {"electrons_per_atom": 1.8, "centre_eV": -3.2, "lower_mark_eV": -6.0, "upper_mark_eV": -1.6}, "Tl 6p": {"electrons_per_atom": 0.5, "centre_eV": -4.22, "lower_mark_eV": -5.9, "upper_mark_eV": -1.6}, "Mo 4d": {"electrons_per_atom": 3.9, "centre_eV": -2.49, "lower_mark_eV": -6.0, "upper_mark_eV": -0.1}, "F 2p": {"electrons_per_atom": 5.6, "centre_eV": -4.33, "lower_mark_eV": -5.9, "upper_mark_eV": -2.7}}, "shares_within_0.3_eV_of_the_valence_band_top_percent": {"Mo 4d": 63, "F 2p": 31, "Tl 6s": 2, "Tl 6p": 2, "the rest": 2}, "shares_within_0.3_eV_of_the_conduction_band_bottom_percent": {"Tl 6p": 77, "F 2p": 4, "Mo 4d": 4, "Tl 6s": 2, "the rest": 13}, "shares_of_the_highest_filled_state_percent": {"Mo 4d": 61, "F 2p": 33, "Tl 6s": 3, "Tl 6p": 2, "the rest": 2}, "shares_of_the_lowest_empty_state_percent": {"Tl 6p": 78, "F 2p": 4, "Mo 4d": 3, "Tl 6s": 1, "the rest": 15}}, "structure": {"cell": {"a": 13.718, "b": 6.292, "c": 7.952, "beta": 122.54}, "sites": [["Tl", "8f", 0.1633, 0.4958, 0.4853], ["Mo", "4a", 0, 0, 0], ["F", "4e", 0, 0.8892, 0.25], ["F", "8f", 0.0501, 0.2975, 0.1229], ["F", "8f", 0.1669, 0.1078, 0.6249]], "relaxed_in": "r²SCAN+U (U = 2.7 eV on Mo)", "starting_structure": "a calculated one from the Alexandria database"}, "ground_state": {"method": "r²SCAN+U", "program": "our DFT code", "energy_above_hull_meV_per_atom": 0, "magnetic_order": "antiferromagnetic"}, "run_times": {"this_property": ["Our DFT code, r²SCAN+U single point with density of states (16 atoms, 5×5×5 k-mesh, 11×11×11 k-mesh for the density of states, spin-polarised): 4.9 min on 16 vCPUs (Intel Xeon)."]}}